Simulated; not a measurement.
{"formula": "Sr3Pt7Zn2", "space_group": "R-3m", "property": "orbital make-up of the electronic states", "method": {"name": "r²SCAN, with Löwdin's projections of the states", "program": "our DFT code", "known_error": "In our tests on 61 crystals, our DFT code and VASP agreed within 0.05 eV on a centre and 1 point on a share nine times in ten, but another choice of orbitals often changes a share by 10 to 60% of itself, and typically moves a centre by 0.1 eV, or by 0.3 for an early metal's d and 0.7 for a metal's p."}, "notes": ["Our DFT code projects the states on free atoms' orbitals, made orthogonal by Löwdin's method, and our own script averages over energy, so counts and shares are approximate.", "A shell's centre is the mean energy of the middle 80% of its filled states, over all its element's atoms, and its marks are the means around their 10% and 90% points. Its count includes its share of the bonds, so a formally empty shell has one too.", "In our tests against measurement (in arXiv:1505.05245 and arXiv:2007.11150), r²SCAN put the d states of Zn and Cd 1.6 to 3.2 eV too high.", "Energies are from the Fermi level, and states are counted down to −12 eV, or −17 for Zn 3d. A shell may have gaps between its marks, so its centre is a mean and needn't be a level. Weight in a distant band can pull a mark far out, and the centre too.", "Densities of states are of both spins, and are converged to about 5%, except beside narrow peaks and in dips. Those at the Fermi level are averaged over about 0.1 eV, so beside a steep edge they take in its tail.", "The rest of the states lies in shells that aren't named, such as most elements' outer s, or in no orbital, as between the atoms. Most metals' empty p shells aren't projected on, so their neighbours' counts and shares take in part of that weight.", "The empty d shell of Sr is projected on for the shares, and not for the counts.", "The d shell of Sr is wide enough to take in part of the neighbours' states, so its weight at the Fermi level can be too high.", "These states are calculated without spin–orbit coupling, which would split Pt 5d."], "values": {"filled_shells": {"Pt 5d": {"electrons_per_atom": 9.3, "centre_eV": -3.11, "lower_mark_eV": -5.1, "upper_mark_eV": -1.3}, "Zn 3d": {"electrons_per_atom": 10.0, "centre_eV": -7.42, "lower_mark_eV": -7.6, "upper_mark_eV": -6.4}}, "states_at_the_fermi_level_per_eV_per_atom": 0.46, "mean_states_per_eV_per_atom_in_ranges_from_the_fermi_level": {"−1.5 to 0 eV": 0.53, "−0.3 to 0 eV": 0.47, "0 to 0.3 eV": 0.39, "0 to 1.5 eV": 0.37}, "shares_at_the_fermi_level_percent": {"Pt 5d": 50, "Sr 4d": 14, "the rest": 36}, "states_at_the_fermi_level_per_eV_per_atom_of_its_element": {"Sr 4d": 0.25, "Pt 5d": 0.39, "Zn 3d": 0.011}}, "structure": {"cell": {"a": 5.563, "c": 25.611}, "sites": [["Sr", "3a", 0, 0, 0], ["Sr", "6c", 0, 0, 0.1409], ["Pt", "3b", 0, 0, 0.5], ["Pt", "18h", 0.1661, 0.8339, 0.2546], ["Zn", "6c", 0, 0, 0.3335]], "relaxed_in": "r²SCAN", "starting_structure": "a calculated one from the Alexandria database"}, "ground_state": {"method": "r²SCAN", "program": "our DFT code", "energy_above_hull_meV_per_atom": 6, "magnetic_order": "none"}, "notes_on_the_results": {"notes": ["Within 1.5 eV of the Fermi level the density of states, per eV and atom and averaged over about 0.1 eV, is highest (1.11) at the lower end of that range. Within 1.5 eV of the Fermi level it is lowest (0.31) at +0.70 eV."]}, "run_times": {"this_property": ["Our DFT code, r²SCAN single point with density of states, 2 runs (12 atoms, 8×8×8 k-mesh, 14×14×14 k-mesh for the density of states): 43 to 44 s each on 16 vCPUs (AMD EPYC).", "Of these, the runs added for the analysis of the shells (methods run: r²SCAN) used 12 vCPU-minutes.", "Of these, the runs added for the analysis of the Fermi level (methods run: r²SCAN) used 11 vCPU-minutes.", "A calculation may also rest on runs that weren't added for it."]}}